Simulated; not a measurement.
{"title": "The resistivity that dilute Cl adds to Ni2Si", "method": "Plane-wave PAW DFT in our DFT code, at 570 eV with a Fermi–Dirac smearing of 0.1 eV. In a small cell of 72 sites, r²SCAN relaxed each defect from one or more shaken starts with no symmetry, and the lowest end was searched for lower electronic and magnetic states in each functional but LAK, which is run without spin, and only where r²SCAN finds no moment. A moment that gains under 0.01 eV is dropped. That form, and up to two within 0.2 eV of it, were then relaxed with their symmetry held in a large cell of 192 sites at the crystal's own lattice, which chose between them. The resistivity is that of a lone defect in the infinite metal, to all orders in the large cell's self-consistent potential (on 3×3×3 k-points), and is averaged over its equivalent sites and orientations. One at.% is one defect for each 100 of the crystal's atoms. PBEsol, RPBE and LAK take the same structure, scaled to their own volume of the crystal. It's the cold, dilute limit, with no phonons, clusters or Kondo effect, and with no spin–orbit coupling unless that is named.", "our tests": "In our r²SCAN tests on about ten symmetric defects in six good metals, a denser mesh or a smearing of 0.04 eV changed the resistivity by at most 2%, and a cell of half the size by at most 4% (or 5% for one very weak scatterer). On 28 impurities' places, about twice as many fresh starts of the same kinds found nothing lower by more than about 0.01 eV, but other kinds of start often did. The functionals' spread is no bound on the error. Every guest between the sites also had a separate search, which began with it in a host atom's place. That found a lower form for about one in twelve, all in compounds, and their records give that form or tell of it. About half of all the guests between the sites also had a wider search in VASP, which led to a form lower than ours for about 4% of them, so some of the rest probably have one too. Where H, B, C, N, O, F, P, S, Cl or Ar stands for a host atom, it was also searched from farther off that site. That found a lower form or pair at about one site in five, as their records say. Other guests had that search only in a few roomy hosts. About 600 of the searched sites also had a wider search in VASP, which led to a still lower form or pair at about 4% of them, so some of the rest probably have one too.", "lab check": "This method passed its lab check on elemental metals. The main method differed from the measured residual resistivities of 67 solutes and vacancies, in 12 elemental metals, by 30% on average, where our limit for passing is 35%. The 6 vacancies were off by a factor of 1.6 on average (5 too high), and the 12 solutes in cobalt by a factor of 1.6 on average (11 too low). The worst was a magnetic solute, too low by a factor of 4.9 in r²SCAN, but within a quarter in three other functionals. The main method differed from 6 less certain values, among them Ru's only two, by a factor of 2.3 on average. We found no measurement for Rh, Ir or a compound.", "host": {"formula": "Ni2Si", "structure": "δ phase", "space group": "Pnma (62)", "a, b and c in r²SCAN, Å": [4.929, 3.699, 7.012]}, "defects": [{"defect": "Cl between the sites", "the added resistivity in the dilute limit, in µΩ·cm per at.%, as a mean over directions": {"r²SCAN": 34.2, "PBEsol": 34.1, "RPBE": 34.4, "LAK": 35.6}, "the methods' range, as % of their mean": 4, "that resistivity along each axis, in r²SCAN": {"a": 33.1, "b": 32.0, "c": 37.6}, "that resistivity from the small cell, in r²SCAN": {"relaxed": 34.0}, "the relaxed defect, in r²SCAN": {"nearest atoms' distances from it, Å (and those of their sites in the perfect crystal)": ["2 Ni at 2.15 (1.73)", "2 Ni at 2.21 (1.91)", "2 Si at 2.21 (1.60)"], "largest move of a host atom, Å": 0.63, "swelling of the crystal at a fixed number of sites, Å³, from the stress": 24.1, "Bader charge, e": -0.96, "host atoms' median Bader charges, e": {"Si": 0.57}}, "search": {"starts": 8, "of which ended in this form": 2, "next lowest ends, in r²SCAN": [{"eV higher, in the large cell": 0.28, "nearest atoms": {"Ni": 4, "Si": 1}, "shortest distance, Å": 2.06}, {"eV higher, in the small cell": 0.39, "nearest atoms": {"Si": 1, "Ni": 5}, "shortest distance, Å": 2.12}, {"eV higher, in the small cell": 0.39, "nearest atoms": {"Si": 1, "Ni": 5}, "shortest distance, Å": 2.09}]}}, {"defect": "Cl on the Si site", "the added resistivity in the dilute limit, in µΩ·cm per at.%, as a mean over directions": {"r²SCAN": 29.8, "PBEsol": 29.3, "RPBE": 30.1, "LAK": 30.7}, "the methods' range, as % of their mean": 5, "that resistivity along each axis, in r²SCAN": {"a": 29.3, "b": 26.8, "c": 33.4}, "that resistivity from the small cell, in r²SCAN": {"relaxed": 29.8, "with the host's atoms left on their sites": 29.0}, "the relaxed defect, in r²SCAN": {"nearest atoms' distances from it, Å (and those of their sites in the perfect crystal)": ["1 Ni at 2.23 (2.17)", "1 Ni at 2.32 (2.17)", "2 Ni at 2.37 (2.34)", "2 Ni at 2.49 (2.38)", "2 Ni at 2.51 (2.40)", "1 Ni at 2.76 (2.59)"], "largest move of a host atom, Å": 0.17, "distance from the site's middle, Å": 0.22, "swelling of the crystal at a fixed number of sites, Å³, from the stress": 6.7, "Bader charge, e": -0.61, "host atoms' median Bader charges, e": {"Si": 0.56}}, "search": {"starts": 2, "of which ended in this form": 2}}, {"defect": "Cl on the Ni site 4c (number 1)", "the added resistivity in the dilute limit, in µΩ·cm per at.%, as a mean over directions": {"r²SCAN": 33.8, "PBEsol": 34.4, "RPBE": 35.0, "LAK": 34.1}, "the methods' range, as % of their mean": 3, "that resistivity along each axis, in r²SCAN": {"a": 30.6, "b": 31.2, "c": 39.5}, "that resistivity from the small cell, in r²SCAN": {"relaxed": 33.6, "with the host's atoms left on their sites": 32.7}, "the relaxed defect, in r²SCAN": {"nearest atoms' distances from it, Å (and those of their sites in the perfect crystal)": ["1 Ni at 2.15 (2.05)", "2 Ni at 2.25 (2.18)", "1 Si at 2.32 (2.04)", "2 Si at 2.67 (2.45)"], "largest move of a host atom, Å": 0.31, "distance from the site's middle, Å": 0.63, "swelling of the crystal at a fixed number of sites, Å³, from the stress": 11.7, "Bader charge, e": -0.71, "host atoms' median Bader charges, e": {"Si": 0.57}}, "search": {"starts": 2, "of which ended in this form": 2}}, {"defect": "Cl on the Ni site 4c (number 2)", "the added resistivity in the dilute limit, in µΩ·cm per at.%, as a mean over directions": {"r²SCAN": 38.8, "PBEsol": 38.7, "RPBE": 38.8, "LAK": 39.7}, "the methods' range, as % of their mean": 3, "that resistivity along each axis, in r²SCAN": {"a": 36.2, "b": 35.9, "c": 44.5}, "that resistivity from the small cell, in r²SCAN": {"relaxed": 37.4, "with the host's atoms left on their sites": 35.0}, "the relaxed defect, in r²SCAN": {"nearest atoms' distances from it, Å (and those of their sites in the perfect crystal)": ["1 Si at 2.14 (1.70)", "2 Ni at 2.34 (2.30)", "2 Ni at 2.58 (2.43)", "1 Si at 2.64 (2.41)"], "largest move of a host atom, Å": 0.47, "distance from the site's middle, Å": 0.6, "swelling of the crystal at a fixed number of sites, Å³, from the stress": 11.4, "Bader charge, e": -0.83, "host atoms' median Bader charges, e": {"Si": 0.57}}, "search": {"starts": 2, "of which ended in this form": 1, "next lowest ends, in r²SCAN": [{"eV higher, in the large cell": 0.04, "nearest atoms": {"Si": 3, "Ni": 3}, "shortest distance, Å": 2.21}]}}], "where it sits": {"about": "Each place's energy over the lowest one's, in eV, with any host atom that it replaces returned to the crystal. Vibrations are left out, and this doesn't say how much dissolves. The energies depend on the host's chemical potentials, and are given at the two outer bounds, where one of its own point defects costs nothing. A compound that forms a second phase first can stop an eV or more short of either. A functional is left out if those defects lack it, or if in it they would form by themselves. A place that is lowest at both bounds is lowest at any composition, and otherwise these don't settle it.", "at the bound that is rich in Ni": {"between the sites": {"r²SCAN": 3.78, "PBEsol": 3.67, "RPBE": 3.39}, "on the Si site": {"r²SCAN": 0.0, "PBEsol": 0.0, "RPBE": 0.0}, "on the Ni site 4c (number 1)": {"r²SCAN": 2.78, "PBEsol": 2.55, "RPBE": 2.4}, "on the Ni site 4c (number 2)": {"r²SCAN": 2.86, "PBEsol": 2.62, "RPBE": 2.43}}, "at the bound that is rich in Si": {"between the sites": {"r²SCAN": 2.11, "PBEsol": 2.21, "RPBE": 2.01}, "on the Si site": {"r²SCAN": 0.58, "PBEsol": 0.72, "RPBE": 0.67}, "on the Ni site 4c (number 1)": {"r²SCAN": 0.0, "PBEsol": 0.0, "RPBE": 0.0}, "on the Ni site 4c (number 2)": {"r²SCAN": 0.08, "PBEsol": 0.07, "RPBE": 0.03}}, "halfway between those": {"between the sites": {"r²SCAN": 2.66, "PBEsol": 2.58, "RPBE": 2.36}, "on the Si site": {"r²SCAN": 0.0, "PBEsol": 0.0, "RPBE": 0.0}, "on the Ni site 4c (number 1)": {"r²SCAN": 1.1, "PBEsol": 0.91, "RPBE": 0.87}, "on the Ni site 4c (number 2)": {"r²SCAN": 1.19, "PBEsol": 0.98, "RPBE": 0.9}}}, "series": ["The resistivity of Cl between the sites in conductors for wiring", "The resistivity of foreign atoms between the sites of Ni2Si", "The resistivity of Cl in place of an atom in conductors for wiring", "The resistivity of foreign atoms on the Si site of Ni2Si", "The resistivity of foreign atoms on the Ni site 4c (number 1) of Ni2Si", "The resistivity of foreign atoms on the Ni site 4c (number 2) of Ni2Si"], "structures, in r²SCAN": {"crystal": {"primitive vectors, Å": [[0.0, -3.699, 0.0], [-4.9287, 0.0, 0.0], [0.0, 0.0, -7.0117]], "atoms, Å": ["Si -1.0332 -2.7742 -6.2098", "Si -3.8955 -0.9247 -0.8019", "Si -3.4975 -2.7742 -4.3077", "Si -1.4312 -0.9247 -2.7039", "Ni -0.2097 -2.7742 -1.4455", "Ni -4.719 -0.9247 -5.5661", "Ni -2.6741 -2.7742 -2.0603", "Ni -2.2546 -0.9247 -4.9514", "Ni -0.8422 -2.7742 -3.9257", "Ni -4.0865 -0.9247 -3.086", "Ni -3.3066 -2.7742 -6.5918", "Ni -1.6221 -0.9247 -0.4198"], "supercell, in primitive vectors": [[0, 0, 2], [2, 2, 1], [-2, 2, -1]]}, "Cl between the sites": {"place in the crystal, Å": [0.0, 0.0, 0.0], "nearest atoms, from there": ["Cl 0 0 0", "Ni 0.207 -1.131 1.812", "Ni -0.207 1.131 -1.812", "Si 1.522 -1.114 -1.145", "Si -1.522 1.114 1.145", "Ni -1.945 -0.961 -0.438", "Ni 1.945 0.961 0.438", "Si -1.089 -2.77 0.804", "Si 1.089 2.77 -0.804", "Ni -0.21 -2.746 -1.448", "Ni 0.21 2.746 1.448", "Ni -2.274 -0.901 2.135", "Ni 2.274 0.901 -2.135", "Si -1.491 -0.919 -2.735", "Si 1.491 0.919 2.735", "Ni 1.655 -2.767 0.405", "Ni -1.655 2.767 -0.405", "Ni 0.775 -0.942 -3.176", "Ni -0.775 0.942 3.176", "Ni 2.724 -0.933 2.08", "Ni -2.724 0.933 -2.08", "Ni 3.532 -0.907 -0.367", "Ni -3.532 0.907 0.367", "Si 1.472 -2.793 2.747", "Si -1.472 2.793 -2.747", "Ni 0.937 -0.922 4.036", "Ni -0.937 0.922 -4.036"]}, "Cl on the Si site": {"place in the crystal, Å": [-1.033, -2.774, -6.21], "nearest atoms, from there": ["Cl -0.167 0 0.148", "Ni -0.575 -1.873 -1.243", "Ni -0.575 1.873 -1.243", "Ni 0.206 0 2.343", "Ni 1.302 -1.942 0.665", "Ni 1.302 1.942 0.665", "Ni -2.422 0 -0.398", "Ni 0.871 0 -2.407", "Ni -1.271 -1.911 1.344", "Ni -1.271 1.911 1.344", "Ni 2.75 0 -0.382", "Si 2.492 0 1.9", "Si 2.054 -1.822 -1.589", "Si 2.054 1.822 -1.589", "Si -2.57 0 1.931", "Ni -1.648 0 -2.871", "Si -0.024 -3.701 0.018", "Si -0.024 3.701 0.018", "Si -2.862 -1.861 -1.612", "Si -2.862 1.861 -1.612", "Si -0.395 -1.843 -3.512", "Si -0.395 1.843 -3.512", "Si -0.375 -1.86 3.525", "Si -0.375 1.86 3.525", "Ni 1.9 -1.848 3.13", "Ni 1.9 1.848 3.13"]}, "Cl on the Ni site 4c (number 1)": {"place in the crystal, Å": [-0.21, -2.774, -1.446], "nearest atoms, from there": ["Cl -0.593 0 0.218", "Si 1.396 -1.869 0.647", "Si 1.396 1.869 0.647", "Ni 2.458 0 -0.582", "Ni -0.704 0 -2.491", "Ni -2.539 0 -0.687", "Ni -1.508 -1.894 1.03", "Ni -1.508 1.894 1.03", "Ni 1.023 -1.889 -1.627", "Si -0.987 0 2.507", "Ni 1.023 1.889 -1.627", "Ni 1.971 0 1.89", "Si -1.308 -1.989 -1.408", "Si -1.308 1.989 -1.408", "Si 1.59 0 -2.802", "Ni 0.431 -1.809 2.837", "Ni 0.431 1.809 2.837", "Ni 0.003 -3.64 0.008", "Ni 0.003 3.64 0.008", "Ni -3.214 0 1.873", "Ni 3.623 -1.854 1.032", "Ni 3.623 1.854 1.032", "Si -3.769 -1.872 0.651", "Si -3.769 1.872 0.651", "Si 3.685 -1.845 -1.267", "Si 3.685 1.845 -1.267"]}, "Cl on the Ni site 4c (number 2)": {"place in the crystal, Å": [-0.842, -2.774, -3.926], "nearest atoms, from there": ["Cl -0.125 0 -0.588", "Si -0.58 -1.887 1.309", "Si -0.58 1.887 1.309", "Ni 0.579 0 2.396", "Si 2.503 0 -0.322", "Ni -1.449 -1.886 -0.977", "Ni -1.449 1.886 -0.977", "Ni -1.862 0 1.906", "Ni 1.74 -1.879 0.829", "Ni 1.74 1.879 0.829", "Si -0.02 0 -2.725", "Ni 1.094 -1.971 -1.729", "Ni 1.094 1.971 -1.729", "Si -2.848 0 -0.416", "Ni 2.429 0 -2.687", "Ni 3.076 0 1.916", "Ni -2.441 0 -2.682", "Ni 0.008 -3.685 0.023", "Ni 0.008 3.685 0.023", "Ni -3.242 -1.847 0.852", "Ni -3.242 1.847 0.852", "Si 1.847 -1.84 3.116", "Si 1.847 1.84 3.116", "Ni -0.78 -1.856 3.549", "Ni -0.78 1.856 3.549", "Ni -0.808 -1.897 -3.526", "Ni -0.808 1.897 -3.526"]}}, "run_times": ["r²SCAN relaxation of the perfect crystal in our DFT code (12 atoms): 24 s on 8 vCPUs (AMD EPYC).", "r²SCAN relaxations from several starts, without symmetry, in our DFT code, 4 runs (72 to 73 atoms): 785 to 1,918 s each on 16 vCPUs (AMD EPYC, Intel Xeon, Intel Xeon 6975P-C).", "r²SCAN relaxation in our DFT code, 6 runs (192 to 193 atoms): 432 to 1,448 s each on 16 vCPUs (AMD EPYC, AMD EPYC 9755, Intel Xeon).", "r²SCAN search for lower electronic states in our DFT code, 4 runs (72 to 73 atoms): 809 to 2,310 s each on 16 vCPUs (Intel Xeon, Intel Xeon 6975P-C).", "PBEsol stresses of the perfect crystal, for its volume, in our DFT code (12 atoms): 58 s on 8 vCPUs (AMD EPYC).", "PBEsol search for lower electronic states in our DFT code, 4 runs (72 to 73 atoms): 274 to 1,544 s each on 16 vCPUs (AMD EPYC, AMD EPYC 9755, Intel Xeon 6975P-C).", "RPBE stresses of the perfect crystal, for its volume, in our DFT code (12 atoms): 58 s on 8 vCPUs (AMD EPYC).", "RPBE search for lower electronic states in our DFT code, 4 runs (72 to 73 atoms): 484 to 829 s each on 16 vCPUs (Intel Xeon, Intel Xeon 6975P-C).", "r²SCAN residual resistivity in our DFT code, 11 runs (72 to 193 atoms): 294 to 957 s each on 16 vCPUs (AMD EPYC, AMD EPYC 9755, Intel Xeon, Intel Xeon 6975P-C, Intel Xeon Platinum 8488C).", "PBEsol residual resistivity in our DFT code, 4 runs (192 to 193 atoms): 429 to 931 s each on 16 vCPUs (AMD EPYC 9755, Intel Xeon, Intel Xeon 6975P-C).", "RPBE residual resistivity in our DFT code, 4 runs (192 to 193 atoms): 246 to 665 s each on 16 vCPUs (AMD EPYC, Intel Xeon 6975P-C).", "LAK stresses of the perfect crystal, for its volume, in our DFT code (12 atoms): 73 s on 8 vCPUs (AMD EPYC).", "LAK residual resistivity in our DFT code, 4 runs (192 to 193 atoms): 491 to 636 s each on 16 vCPUs (Intel Xeon, Intel Xeon 6975P-C).", "r²SCAN single point on the perfect supercell in our DFT code, 2 runs (72 to 192 atoms): 26 to 31 s each on 16 vCPUs (AMD EPYC).", "PBEsol single point on the perfect supercell in our DFT code (192 atoms): 29 s on 16 vCPUs (AMD EPYC).", "RPBE single point on the perfect supercell in our DFT code (192 atoms): 29 s on 16 vCPUs (AMD EPYC).", "r²SCAN stresses of the perfect crystal, for its volume, in our DFT code (12 atoms): 62 s on 8 vCPUs (AMD EPYC)."]}